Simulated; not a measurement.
{"material": "amorphous SiO₂/largely crystalline HfO₂ with an oxide layer of 75% P and 25% Y", "family": "dipole layers between amorphous silica and largely crystalline hafnia", "design": {"dopant": "P", "codopant": "Y", "share": 25}, "added_cations_1e14_per_cm2": {"P": 5.44, "Y": 1.81}, "method": "Learned potentials made this structure. NEP89 quenched the two films, and PET-MAD relaxed them, and then, with every mass set to 25 u, melted the middle of the stack at 5000 K, held it at 3200 K for 4.5 ps, cooled it to 1400 K in 9 ps and then to 100 K, and relaxed it. r²SCAN at 500 eV (PAW, Γ point, dipole correction) then relaxed it for up to 12 steps, towards 0.12 eV/Å. Atoms tagged 0 stayed where the potentials put them, and those tagged 2 moved as one body. The undoped stacks' and crystalline oxides' values were calculated beforehand in the DFT code, with the same PAW files. A threshold shift is the vacuum step of a blank, which is the same stack with a layer of HfO₂, less this stack's. Each film's order is measured by the strongest Bragg peak of its outermost 12 cations, which is 1 in a perfect crystal. With only that many atoms, even a glass has a sizeable peak by chance. They are mostly atoms that are held during the melt, so either film can be less ordered nearer the layer. A cell counts only if a chain of bonds to oxygen joins the silica to the hafnia. By our own rule, a bond is within 1.25 times the sum of two covalent radii, or 3.1 Å for Ag, Cd, Hg, Tl, Pb, Bi and Po. This test wasn't applied to the blank's cells, or to those of the check against measurements. In trials with P alone, no chain of bonds joined the silica to the hafnia in 3 of 16 cells. The shift of such a cell is that of two separate faces with the oxide between them, and not of a bonded gate stack.", "check_against_measurements": "This method missed its check: for six elements, differences between mean shifts were 0.32 V off, where 0.25 was allowed and predicting no change gives 0.44. That supports a large change's direction, and not its size. The other quantities are unchecked. No measured shift was compared for P. Measured with Y alone, in other stacks: −0.14 V for 0.1 nm of its oxide, and −0.22 V for 0.7 nm (Zheng et al., IEEE Transactions on Electron Devices, 2022).", "limits": "There is no silicon channel, gate metal or fixed charge, and the layer was put at the interface by hand. The potentials have no explicit long-range electrostatics. PET-MAD's energies favour large dipoles more than r²SCAN's do, so it probably exaggerates differences between layers. The slab's free faces can set its gap. The melt's height is fixed by an assumed volume for each oxide, which the added thickness mostly repeats.", "zero_of_the_shifts": "The blank only adds HfO₂ to HfO₂, which should shift nothing, yet its vacuum step lies 0.26 ± 0.05 V from that of the stack with no layer, for an unknown cause. So the zero of these shifts is unsure by about that much, and those from the blank were mostly more negative than the measured ones.", "threshold_shift_of_all_cells_V": {"mean": -0.42, "standard_error": 0.111, "cells": 114, "mean_from_the_stack_with_no_layer": -0.139}, "r2SCAN": {"vacuum_step_hafnia_less_silica_eV": 0.738, "slab_gap_eV": 3.979, "highest_filled_state_shares": {"Si": 0.0, "O": 0.95, "Hf": 0.05, "Y": 0.0, "P": 0.0}, "lowest_empty_state_shares": {"Si": 0.0, "O": 0.48, "Hf": 0.52, "Y": 0.0, "P": 0.0}, "threshold_shift_V": -1.134, "largest_force_left_eV_per_angstrom": 0.103, "dopants": {"P": {"effective_coordination_number": 3.9, "oxygen_bond_angstrom": 1.535, "share_of_its_oxygens_on_Si": 0.0, "share_of_its_oxygens_on_Hf": 0.62}, "Y": {"effective_coordination_number": 4.55, "oxygen_bond_angstrom": 2.239, "share_of_its_oxygens_on_Si": 0.0, "share_of_its_oxygens_on_Hf": 0.5}}, "strongest_Bragg_peak_of_the_outermost": {"Hf": 0.87, "Si": 0.54}, "fewest_bonds_to_cut_to_part_the_films": 2, "Si_O_Si_bridges": 48, "oxygens_on_one_Si": 0, "O_O_bonds": 0}, "structure_from_the_learned_potentials": {"cell_angstrom": [10.5, 10.5, 31.0], "elements": "Si O O Si Si Si Si O O Si Si O Si O O O O O O Si O O Si O O O O Si O Si O Si O O O O O O Si O O O Si O Si O Si Si O Si O Si Si O O Si O O O O O O O Si O Si O O O O O O O O O O Hf O O O O O O Hf Hf O Hf Hf Hf Hf O Hf O O Hf Hf Hf O O O O O O Hf Hf O O O O O O O Hf O O Hf O O O O O Hf O Hf O O O O O O O Hf O Hf O Hf Hf O O O Hf O Hf Hf O O O O O O O Y O P P O O O O O P O O P O P O P Y O", "tags": "11100111110010101000110110011010100010101011100001110010100110110111010111121121121111111211121121112122112111212211122121112212122112112111221111111111111111111111111111", "positions_angstrom": [[0.521, 0.713, 12.788], [4.298, 4.401, 10.572], [3.069, 8.601, 11.849], [3.596, 3.694, 6.577], [5.059, 10.08, 8.397], [7.448, 4.669, 12.134], [1.849, 5.665, 12.755], [9.66, 0.162, 12.101], [0.024, 2.139, 13.393], [1.576, 8.579, 12.493], [6.963, 6.134, 8.164], [6.933, 4.547, 8.455], [9.68, 9.504, 10.961], [4.485, 0.013, 5.187], [5.893, 4.39, 12.709], [4.47, 0.942, 7.701], [1.783, 1.079, 11.831], [0.477, 1.61, 7.844], [4.698, 9.013, 7.249], [1.615, 8.083, 7.036], [3.442, 5.229, 13.008], [10.228, 5.766, 9.329], [4.222, 6.594, 6.53], [10.364, 3.72, 11.192], [7.662, 3.773, 10.797], [10.227, 4.294, 7.186], [6.672, 10.283, 8.564], [4.432, 9.283, 11.311], [3.809, 2.717, 12.564], [5.058, 1.201, 6.184], [8.653, 4.15, 13.111], [3.952, 9.093, 5.786], [9.9, 10.347, 9.614], [4.401, 7.62, 5.249], [2.312, 8.982, 5.827], [0.42, 6.954, 6.964], [1.544, 7.161, 13.284], [8.428, 6.353, 7.462], [4.316, 3.127, 9.533], [5.656, 6.439, 7.272], [0.471, 8.562, 11.294], [4.059, 3.789, 8.125], [3.335, 1.461, 11.639], [3.354, 1.965, 10.097], [7.172, 3.239, 9.353], [4.502, 2.638, 5.733], [7.608, 0.792, 7.665], [0.862, 3.185, 7.661], [8.03, 2.126, 8.536], [7.089, 7.595, 10.971], [1.157, 9.833, 13.501], [0.654, 4.725, 10.184], [9.959, 5.845, 7.703], [2.048, 3.235, 6.561], [8.317, 8.646, 10.99], [10.395, 0.1, 8.098], [6.816, 7.092, 9.462], [1.39, 3.783, 9.088], [3.802, 5.15, 5.929], [4.34, 9.566, 9.724], [4.394, 0.274, 11.971], [8.996, 0.065, 7.236], [0.803, 4.64, 13.437], [4.364, 4.178, 12.151], [0.916, 9.347, 7.837], [10.185, 3.631, 12.816], [5.783, 2.471, 9.635], [5.749, 8.353, 11.572], [6.688, 1.162, 6.349], [1.663, 5.574, 11.133], [2.917, 7.122, 7.445], [7.491, 6.261, 11.819], [10.361, 9.241, 18.48], [0.871, 8.977, 21.065], [9.16, 10.009, 20.923], [6.864, 0.274, 25.813], [6.38, 7.572, 18.532], [10.011, 1.968, 20.802], [8.794, 6.05, 24.173], [9.995, 5.713, 20.763], [3.513, 3.378, 16.204], [10.058, 4.01, 23.432], [6.176, 2.706, 14.903], [10.391, 0.616, 19.414], [3.281, 10.008, 17.01], [3.835, 5.182, 20.968], [3.774, 1.16, 19.882], [5.492, 6.353, 21.185], [0.308, 2.518, 22.447], [5.392, 5.85, 24.683], [9.271, 7.648, 22.056], [5.709, 2.362, 22.884], [3.313, 3.356, 18.88], [3.704, 9.442, 24.641], [7.034, 10.044, 21.005], [10.435, 5.954, 22.802], [7.73, 7.628, 23.467], [3.026, 10.47, 21.51], [8.057, 3.566, 19.66], [5.428, 0.044, 20.064], [6.776, 4.852, 25.657], [6.515, 8.481, 14.809], [0.496, 7.551, 23.937], [5.624, 9.893, 24.623], [2.067, 2.47, 17.314], [6.56, 8.305, 21.889], [7.538, 2.717, 23.723], [6.366, 6.09, 22.986], [1.512, 3.785, 21.251], [3.652, 7.688, 22.247], [2.116, 2.513, 23.558], [4.032, 1.261, 17.745], [2.868, 0.585, 23.386], [6.19, 7.921, 24.793], [1.691, 1.361, 19.178], [9.81, 7.971, 20.008], [1.693, 6.947, 19.878], [6.509, 0.306, 23.006], [4.75, 4.137, 23.66], [4.726, 7.639, 19.723], [3.637, 6.582, 25.185], [3.052, 4.095, 22.55], [3.673, 6.503, 15.509], [2.852, 8.468, 20.51], [8.672, 9.308, 24.084], [10.016, 0.842, 23.528], [5.676, 2.742, 19.5], [9.029, 2.437, 25.762], [9.599, 6.705, 18.343], [1.965, 5.676, 23.15], [4.584, 1.328, 24.209], [9.488, 4.827, 19.0], [4.463, 9.992, 15.153], [8.306, 0.966, 24.644], [3.117, 9.717, 18.981], [10.308, 9.359, 22.842], [8.43, 4.093, 24.858], [6.348, 4.049, 21.493], [2.303, 8.145, 16.812], [4.071, 2.32, 21.669], [2.587, 7.709, 23.941], [1.583, 9.64, 23.689], [4.994, 3.228, 17.644], [2.253, 5.012, 19.59], [6.966, 6.077, 14.585], [9.548, 1.606, 17.858], [8.549, 2.024, 15.585], [0.372, 2.824, 16.11], [3.043, 5.89, 17.844], [6.658, 1.96, 17.244], [5.726, 4.897, 17.049], [5.083, 4.882, 15.065], [1.827, 0.616, 16.487], [6.988, 1.831, 15.79], [5.829, 9.603, 15.646], [8.954, 7.702, 14.974], [0.763, 4.084, 18.541], [6.876, 0.272, 15.413], [7.704, 8.666, 19.436], [1.186, 6.129, 16.157], [6.853, 3.085, 20.413], [7.397, 7.216, 16.797], [6.823, 6.091, 19.738], [9.507, 2.658, 16.724], [8.882, 3.966, 17.145], [2.586, 6.592, 16.564], [5.631, 9.195, 17.108], [7.538, 7.269, 15.282], [10.437, 7.858, 16.7], [7.132, 1.791, 21.206]]}, "structure_after_r2SCAN": {"cell_angstrom": [10.5, 10.5, 31.0], "elements": "Si O O Si Si Si Si O O Si Si O Si O O O O O O Si O O Si O O O O Si O Si O Si O O O O O O Si O O O Si O Si O Si Si O Si O Si Si O O Si O O O O O O O Si O Si O O O O O O O O O O Hf O O O O O O Hf Hf O Hf Hf Hf Hf O Hf O O Hf Hf Hf O O O O O O Hf Hf O O O O O O O Hf O O Hf O O O O O Hf O Hf O O O O O O O Hf O Hf O Hf Hf O O O Hf O Hf Hf O O O O O O O Y O P P O O O O O P O O P O P O P Y O", "tags": "11100111110010101000110110011010100010101011100001110010100110110111010111121121121111111211121121112122112111212211122121112212122112112111221111111111111111111111111111", "positions_angstrom": [[0.567, 0.754, 12.828], [4.355, 4.443, 10.62], [3.127, 8.64, 11.892], [3.596, 3.694, 6.577], [5.059, 10.08, 8.397], [7.489, 4.704, 12.144], [1.883, 5.687, 12.764], [9.725, 0.203, 12.1], [0.032, 2.163, 13.457], [1.625, 8.614, 12.522], [6.963, 6.134, 8.164], [6.933, 4.547, 8.455], [9.733, 9.533, 10.978], [4.485, 0.013, 5.187], [5.959, 4.483, 12.754], [4.47, 0.942, 7.701], [1.846, 1.162, 11.916], [0.477, 1.61, 7.844], [4.698, 9.013, 7.249], [1.615, 8.083, 7.036], [3.474, 5.285, 13.047], [10.239, 5.756, 9.33], [4.222, 6.594, 6.53], [10.402, 3.724, 11.228], [7.684, 3.796, 10.802], [10.227, 4.294, 7.186], [6.672, 10.283, 8.564], [4.479, 9.316, 11.322], [3.906, 2.762, 12.601], [5.058, 1.201, 6.184], [8.691, 4.197, 13.123], [3.952, 9.093, 5.786], [9.924, 10.363, 9.616], [4.401, 7.62, 5.249], [2.312, 8.982, 5.827], [0.42, 6.954, 6.964], [1.572, 7.182, 13.276], [8.428, 6.353, 7.462], [4.332, 3.183, 9.567], [5.656, 6.439, 7.272], [0.539, 8.612, 11.3], [4.059, 3.789, 8.125], [3.396, 1.52, 11.685], [3.37, 2.026, 10.139], [7.184, 3.247, 9.367], [4.502, 2.638, 5.733], [7.608, 0.792, 7.665], [0.862, 3.185, 7.661], [8.03, 2.126, 8.536], [7.142, 7.619, 10.971], [1.2, 9.868, 13.519], [0.67, 4.723, 10.201], [9.959, 5.845, 7.703], [2.048, 3.235, 6.561], [8.38, 8.66, 10.98], [10.395, 0.1, 8.098], [6.844, 7.089, 9.468], [1.39, 3.783, 9.088], [3.802, 5.15, 5.929], [4.347, 9.573, 9.727], [4.454, 0.316, 11.96], [8.996, 0.065, 7.236], [0.852, 4.657, 13.46], [4.437, 4.241, 12.22], [0.916, 9.347, 7.837], [10.218, 3.654, 12.86], [5.788, 2.494, 9.636], [5.807, 8.393, 11.553], [6.688, 1.162, 6.349], [1.689, 5.575, 11.138], [2.917, 7.122, 7.445], [7.556, 6.297, 11.826], [10.423, 9.616, 18.866], [0.982, 9.514, 21.42], [9.237, 10.358, 21.33], [7.01, 0.622, 26.22], [6.442, 8.004, 18.934], [10.099, 2.325, 21.234], [8.94, 6.398, 24.58], [10.063, 5.982, 21.172], [3.528, 3.691, 16.572], [10.204, 4.358, 23.838], [6.292, 3.08, 15.146], [10.486, 0.97, 19.862], [3.276, 10.39, 17.414], [3.917, 5.556, 21.352], [3.902, 1.499, 20.299], [5.601, 6.698, 21.577], [0.443, 2.869, 22.861], [5.538, 6.198, 25.089], [9.448, 7.996, 22.453], [5.846, 2.722, 23.304], [3.331, 3.804, 19.256], [3.85, 9.79, 25.048], [7.142, 10.396, 21.407], [10.58, 6.294, 23.208], [7.876, 7.976, 23.873], [3.2, 10.794, 21.918], [8.089, 3.89, 20.018], [5.537, 0.37, 20.426], [6.922, 5.2, 26.063], [6.429, 8.86, 15.187], [0.642, 7.899, 24.343], [5.77, 10.241, 25.029], [2.068, 2.84, 17.748], [6.712, 8.653, 22.287], [7.684, 3.065, 24.13], [6.495, 6.444, 23.378], [1.628, 4.148, 21.667], [3.785, 8.037, 22.65], [2.262, 2.862, 23.964], [4.032, 1.651, 18.16], [3.014, 0.933, 23.792], [6.336, 8.269, 25.2], [1.782, 1.73, 19.626], [9.964, 8.35, 20.414], [1.687, 7.359, 20.393], [6.655, 0.654, 23.412], [4.896, 4.485, 24.066], [4.802, 8.002, 20.134], [3.784, 6.93, 25.591], [3.193, 4.45, 22.952], [3.547, 6.729, 15.798], [2.965, 8.854, 20.936], [8.819, 9.656, 24.491], [10.163, 1.19, 23.935], [5.704, 3.084, 19.879], [9.175, 2.786, 26.169], [9.635, 7.093, 18.755], [2.111, 6.024, 23.557], [4.73, 1.676, 24.616], [9.489, 5.211, 19.405], [4.457, 10.432, 15.564], [8.452, 1.314, 25.05], [3.189, 10.055, 19.368], [10.455, 9.717, 23.263], [8.576, 4.441, 25.264], [6.416, 4.414, 21.854], [2.327, 8.532, 17.078], [4.19, 2.648, 22.09], [2.734, 8.057, 24.347], [1.729, 9.988, 24.096], [4.978, 3.623, 18.031], [2.26, 5.396, 20.023], [6.881, 6.476, 14.869], [9.646, 1.982, 18.27], [8.603, 2.361, 15.989], [0.406, 3.208, 16.483], [2.936, 6.319, 18.209], [6.62, 2.363, 17.541], [5.702, 5.24, 17.302], [5.037, 5.18, 15.356], [1.799, 0.984, 16.944], [7.027, 2.218, 16.11], [5.824, 10.018, 16.034], [8.867, 8.102, 15.323], [0.776, 4.466, 18.963], [6.899, 0.649, 15.748], [7.789, 9.058, 19.81], [1.086, 6.557, 16.501], [6.89, 3.429, 20.784], [7.341, 7.545, 17.14], [6.899, 6.466, 20.077], [9.556, 3.023, 17.127], [8.908, 4.321, 17.534], [2.512, 6.961, 16.888], [5.678, 9.626, 17.503], [7.457, 7.638, 15.621], [10.348, 8.254, 17.077], [7.188, 2.15, 21.588]]}, "notes_on_the_results": {"note": "This is one small cell. Its step scatters from cell to cell by 0.6 to 1.2 V, depending on the layer, so only the mean of many is a prediction. A state's shares are as the DFT code divides it among the atoms, and another division would give other shares. In 26 of the 114 cells in the mean, cutting 3 bonds or fewer would part the two films. The other 88 have a mean shift of −0.44 ± 0.13 V."}, "run_times": ["melt and quench of 2 cells with the learned potential PET-MAD, 64 runs (170 atoms): 2,610 to 5,539 s each on 4 vCPUs (AMD EPYC, Intel Xeon).", "r²SCAN relaxation, 128 runs (170 atoms): 126 to 662 s each on 16 vCPUs (AMD EPYC, Intel Xeon).", "HSE06 single point, 3 runs (170 atoms): 481 to 887 s each on 16 vCPUs (AMD EPYC, Intel Xeon)."]}